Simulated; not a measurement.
{"formula": "AgNiScF6", "space_group": "P-31c", "property": "orbital make-up of the electronic states", "method": {"name": "r²SCAN+U (U = 2.4 eV on Ni), with Löwdin's projections of the states", "program": "our DFT code", "known_error": "In our tests on eleven compounds of Cr to Ni, VASP's U, which acts on other orbitals than our DFT code's, gave the d states 1 to 9 points more of the valence edge, in one made the lowest empty state another band's, and moved the d states' centre up by up to 0.4 eV and the anion's p down by up to 0.6 in the five where those were compared, while another choice of orbitals often changes a share by 10 to 60% of itself."}, "notes": ["Our DFT code projects the states on free atoms' orbitals, made orthogonal by Löwdin's method, and our own script averages over energy, so counts and shares are approximate.", "A shell's centre is the mean energy of the middle 80% of its filled states, over all its element's atoms, and its marks are the means around their 10% and 90% points. Its count includes its share of the bonds, so a formally empty shell has one too.", "What a shell has below the lowest energy that is counted, as in the 2s bands of N, O and F, is left out, so its count can be short.", "Energies are from the valence-band top, and states are counted down to −12 eV. A shell may have gaps between its marks, so its centre is a mean and needn't be a level. Weight in a distant band can pull a mark far out, and the centre too.", "The U lowers the filled states of the shell that it acts on and raises the empty ones, so these figures depend on its size.", "The shares of the highest filled and the lowest empty state are means over any states that are degenerate with them. Those within 0.3 eV can differ, since a flatter band nearby can outweigh that state.", "The d shell of Sc is wide enough to take in part of the neighbours' states, so its weight in the filled states can be too high.", "The remaining notes are on the crystal's structure and ground state.", "In our tests on five chlorides and bromides, the gap in r²SCAN with a U was up to 1.5 eV too narrow. We have tested no fluoride, whose gap may be several eV too narrow.", "r²SCAN+U can choose the wrong magnetic order, or give one to a crystal that really has none."], "caution": "Some of these results are doubtful; see the notes after them.", "values": {"filled_shells": {"Ag 4d": {"electrons_per_atom": 10.0, "centre_eV": -0.55, "lower_mark_eV": -1.7, "upper_mark_eV": -0.1}, "Ni 3d": {"electrons_per_atom": 8.1, "centre_eV": -2.99, "lower_mark_eV": -6.0, "upper_mark_eV": -1.7}, "Sc 3d": {"electrons_per_atom": 1.0, "centre_eV": -4.92, "lower_mark_eV": -5.9, "upper_mark_eV": -3.1}, "F 2p": {"electrons_per_atom": 5.7, "centre_eV": -4.31, "lower_mark_eV": -5.7, "upper_mark_eV": -2.8}}, "shares_within_0.3_eV_of_the_valence_band_top_percent": {"Ag 4d": 85, "F 2p": 12, "Ni 3d": 1, "Sc 3d": 1, "the rest": 1}, "shares_within_0.3_eV_of_the_conduction_band_bottom_percent": {"Ni 3d": 32, "F 2p": 3, "Sc 3d": 3, "the rest": 61}, "shares_of_the_highest_filled_state_percent": {"Ag 4d": 82, "F 2p": 16, "Ni 3d": 1, "the rest": 1}, "shares_of_the_lowest_empty_state_percent": {"F 2p": 1, "the rest": 98}, "other_spins_edge_below_the_valence_band_top_eV": 0.02, "other_spins_edge_above_the_conduction_band_bottom_eV": 0.06, "top_and_bottom_have_opposite_spins": false}, "structure": {"cell": {"a": 5.392, "c": 10.129}, "sites": [["Ag", "2b", 0, 0, 0], ["Ni", "2c", "1/3", "2/3", 0.25], ["Sc", "2d", "2/3", "1/3", 0.25], ["F", "12i", 0.0018, 0.3704, 0.1436]], "relaxed_in": "r²SCAN+U (U = 2.4 eV on Ni)", "starting_structure": "a calculated one from the Alexandria database"}, "ground_state": {"method": "r²SCAN+U", "program": "our DFT code", "energy_above_hull_meV_per_atom": 53, "magnetic_order": "ferromagnetic", "kind_of_order_is_decided_in_this_method": false}, "notes_on_the_results": {"notes": ["The rest of the states lies in shells that aren't named, such as most elements' outer s, or in no orbital, as between the atoms. At the conduction-band bottom it is so large that the named shells are a poor description. Most metals' empty p shells aren't projected on, so their neighbours' counts and shares take in part of that weight.", "The remaining notes are on the crystal's structure and ground state.", "The magnetic order is undecided, since the lowest states are too close to rank with confidence."]}, "run_times": {"this_property": ["Our DFT code, r²SCAN+U single point with density of states (18 atoms, 108 k-points, 864-point k-mesh for the density of states, spin-polarised): 28 s on 16 vCPUs (AMD EPYC)."]}}